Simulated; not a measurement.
{"formula": "Rb3PuO4", "space_group": "P2/c", "property": "band gap", "method": {"name": "HSE06, without phonons or spin–orbit coupling", "program": "dft", "known_error": "We have no test on such magnets, and in our tests on four magnetic dioxides of actinides HSE06 missed the measured gap by 0.3 eV on average."}, "notes": ["Whether the gap is direct is judged in the zone of the magnetic cell, which is twice as large as the crystal's primitive cell and folds its bands.", "Spin–orbit coupling, which is left out, splits a partly filled f shell, and may change this gap markedly.", "The remaining notes are on the crystal's structure and ground state.", "A partly filled 5f shell has several states in r²SCAN, and a calculation can end in one that is up to 0.1 eV per atom above the lowest, with another gap and another ranking of the magnetic orders.", "r²SCAN puts the filled 5f levels of plutonium too high and the empty ones too low, so the real gap may be much wider than r²SCAN's, as it was by 1.5 to 2 eV in our tests of three dioxides.", "r²SCAN can choose the wrong magnetic order, or give one to a crystal that really has none."], "caution": "The crystal's structure or ground state is in some doubt; see the notes after the results.", "values": {"band_gap_eV": 2.79, "gap_type": "direct", "least_direct_gap_eV": 2.79, "band_gap_with_spin_orbit_eV": null}, "structure": {"cell": {"a": 6.882, "b": 7.755, "c": 6.313, "beta": 109.02}, "sites": [["Rb", "2e", 0, 0.1167, 0.25], ["Rb", "2e", 0, 0.6373, 0.25], ["Rb", "2f", 0.5, 0.3875, 0.25], ["Pu", "2f", 0.5, 0.8923, 0.25], ["O", "4g", 0.3011, 0.2952, 0.5769], ["O", "4g", 0.3274, 0.0832, 0.0137]], "relaxed_in": "r²SCAN", "starting_structure": "a calculated one from the Alexandria database"}, "ground_state": {"method": "r²SCAN", "program": "dft", "energy_above_hull_meV_per_atom": 0, "band_gap_eV": 1.18, "band_gap_with_spin_orbit_eV": 1.13, "magnetic_order": "antiferromagnetic"}, "notes_on_the_results": {"notes": ["HSE06 with spin–orbit coupling isn't set up here for magnets. The change that the coupling makes in r²SCAN would leave a gap of 2.74 eV, but what it does to this partly filled shell there needn't hold in HSE06.", "The remaining notes are on the crystal's structure and ground state.", "The ground state's moments on plutonium are the spins alone, without the orbital moments that spin–orbit coupling brings. The real moments on plutonium, and their order, may be quite different, or they may vanish."]}, "run_times": {"this_property": ["HSE06 single point with band energies, 2 runs (32 atoms, 12 k-points, bands at 6 k-points, spin-polarised): 12 to 22 min each on 32 vCPUs.", "PBEsol+U single point, 2 runs (32 atoms, 4 k-points, spin-polarised): 11 to 50 s each on 4 vCPUs.", "PBEsol+U search for the lowest filling of the orbitals (32 atoms, 4 k-points, spin-polarised, light settings): 5.8 min on 4 vCPUs (Intel Xeon).", "Together these used 18 vCPU-hours."]}}